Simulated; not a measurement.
{"formula": "BiCuMgS3", "space_group": "P2_1/m", "property": "elastic stiffness", "method": {"name": "r²SCAN, from the stresses under small strains with the atoms relaxed, at 0 K", "program": "dft", "known_error": "In our tests of r²SCAN on semiconductors and insulators without moments, the bulk modulus was typically 6% from the measured one (167 crystals), and the shear modulus 4%, mostly too high (57)."}, "notes": ["The values leave out spin–orbit coupling.", "The remaining notes are on the crystal's structure and ground state.", "The ground state's two gaps alone don't show whether spin–orbit coupling has inverted the bands.", "r²SCAN puts Cu's and Ag's filled d levels too high, so such a compound's gap is typically 0.6 to 1.1 eV too narrow, and can close.", "With spin–orbit coupling a gap in r²SCAN is usually too narrow, unless the bands are inverted, so it needn't be nearer the real one than the gap without."], "caution": "Some of these results are doubtful; see the notes after them.", "values": {"bulk_modulus_GPa": null, "shear_modulus_GPa": null, "young_modulus_GPa": null, "poisson_ratio": null, "elastically_stable": null, "elastic_constants_GPa": null, "density_g_per_cm3": 5.43}, "structure": {"cell": {"a": 7.793, "b": 3.857, "c": 8.235, "beta": 103.99}, "sites": [["Bi", "2e", 0.1905, 0.25, 0.2154], ["Cu", "2e", 0.0888, 0.25, 0.566], ["Mg", "2e", 0.6665, 0.25, 0.1682], ["S", "2e", 0.0993, 0.25, 0.8631], ["S", "2e", 0.5734, 0.25, 0.8517], ["S", "2e", 0.766, 0.25, 0.4816]], "relaxed_in": "r²SCAN", "starting_structure": "a calculated one from the Alexandria database"}, "ground_state": {"method": "r²SCAN", "program": "dft", "energy_above_hull_meV_per_atom": 78, "magnetic_order": "none"}, "notes_on_the_results": {"notes": ["A strain of about 1% moves atoms by up to 0.39 Å, too far for the stresses to be taken as linear in it, so there are no reliable elastic constants. The crystal is very soft along that motion, or unstable. Atoms of the site Bi move furthest, one of them roughly along b, under the strain ε₂ = +1%, ε₄ = −1.5% (x along a and y in the plane of a and b).", "A linear fit to the stresses all the same gives, in GPa, C₁₁ = 83.2, C₁₂ = 25.9, C₁₃ = 37.5, C₂₂ = 74.9, C₂₃ = 26.0, C₃₃ = 137, C₄₄ = −12.3, C₅₅ = 28.9, C₆₆ = 17.5, C₁₅ = −2.1, C₂₅ = 1.6, C₃₅ = −8.4, C₄₆ = 22.4 (atoms relaxed under strains of about 1%, x along a and y in the plane of a and b). By those the crystal would be mechanically unstable, but such a fit can't show that it is. These numbers may be far off, and don't count as results."]}, "run_times": {"this_property": ["r²SCAN relaxation in a fixed cell for the elastic constants, 8 runs (12 atoms, 210 k-points): from 23 s (6 steps) to 73 s (11 steps) on 16 vCPUs (AMD EPYC), summing to 6.0 min."]}}